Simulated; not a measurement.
{"series": "Ions by the loss of NH3 from In(NH3)X, in the gas", "what_changes": "the ligand X", "about": "These values are gathered from the members' own records, and the series may have further members that aren't given here. A pair of members is compared in the methods that have both. The methods disagree on it if two put it in opposite orders, each by more than any stated margin, and it's otherwise too close to tell if one is within that margin. Signs are counted likewise. A percentage is null where the mean size is within the margin. Agreement between methods doesn't show that they're right.", "quantities": [{"quantity": "the threshold at 0 K of dissociative ionisation, in eV", "methods_and_checks": ["A threshold is the least energy that an electron has to bring for the parts at rest, with no barrier or resonance calculated, and a negative one means that the step gives out energy. Single points in PySCF, in a triple-zeta basis with diffuse functions (quadruple zeta for CCSD(T)), on ωB97X-D3(BJ) structures, with a shared spin–orbit shift and, unless the value is vertical, zero-point energy. A member may never have been made. Each ion has the lowest form that any start reached. Other isomers weren't searched for, and may lie lower. The check that follows covers only the members that are marked as within it. On 16 measured thresholds of dissociative ionisation (of halomethanes, three hydrides and three carbonyls), ωB97M-V is off by a mean of 0.25 eV (2.1%), which passes the limit of 3% that was set beforehand, as do its trends."], "members": [{"member": "e⁻ + InH(NH3) → InH⁺ + NH3 + 2 e⁻ (X = H)", "ωB97M-V": 8.38, "PBE0-D3(BJ)": 8.31, "r²SCAN-D4": 8.3, "B2GP-PLYP-D3(BJ)": 8.32, "CCSD(T)": 8.38}, {"member": "e⁻ + InMe(NH3) → InMe⁺ + NH3 + 2 e⁻ (X = Me)", "ωB97M-V": 7.73, "PBE0-D3(BJ)": 7.63, "r²SCAN-D4": 7.62, "B2GP-PLYP-D3(BJ)": 7.64, "CCSD(T)": 7.73}], "agreement": {"margin": 0.05, "all methods": {"on_each_member's_sign": {"agree": 2, "disagree": 0}, "on_each_pair's_order": {"agree": 1, "disagree": 0}}, "PBE0-D3(BJ) against ωB97M-V": {"on_each_member's_sign": {"agree": 2, "disagree": 0}, "on_each_pair's_order": {"agree": 1, "disagree": 0}, "mean_difference": -0.085, "mean_absolute_difference_as_percent_of_the_mean_size": 1.1, "mean_absolute_difference_in_changes_between_members_as_percent_of_their_mean_size": 4.6}, "r²SCAN-D4 against ωB97M-V": {"on_each_member's_sign": {"agree": 2, "disagree": 0}, "on_each_pair's_order": {"agree": 1, "disagree": 0}, "mean_difference": -0.095, "mean_absolute_difference_as_percent_of_the_mean_size": 1.2, "mean_absolute_difference_in_changes_between_members_as_percent_of_their_mean_size": 4.6}, "B2GP-PLYP-D3(BJ) against ωB97M-V": {"on_each_member's_sign": {"agree": 2, "disagree": 0}, "on_each_pair's_order": {"agree": 1, "disagree": 0}, "mean_difference": -0.075, "mean_absolute_difference_as_percent_of_the_mean_size": 0.9, "mean_absolute_difference_in_changes_between_members_as_percent_of_their_mean_size": 4.6}, "CCSD(T) against ωB97M-V": {"on_each_member's_sign": {"agree": 2, "disagree": 0}, "on_each_pair's_order": {"agree": 1, "disagree": 0}, "mean_difference": 0.0, "mean_absolute_difference_as_percent_of_the_mean_size": 0.0, "mean_absolute_difference_in_changes_between_members_as_percent_of_their_mean_size": 0.0}}}, {"quantity": "the threshold at 0 K of dissociative attachment, with the electron on what remains, in eV", "methods_and_checks": ["A threshold is the least energy that an electron has to bring for the parts at rest, with no barrier or resonance calculated, and a negative one means that the step gives out energy. Single points in PySCF, in a triple-zeta basis with diffuse functions (quadruple zeta for CCSD(T)), on ωB97X-D3(BJ) structures, with a shared spin–orbit shift and, unless the value is vertical, zero-point energy. A member may never have been made. Each ion has the lowest form that any start reached. Other isomers weren't searched for, and may lie lower. Thresholds of attachment aren't checked against measurements."], "members": [{"member": "e⁻ + InH(NH3) → InH⁻ + NH3 (X = H)", "ωB97M-V": 0.1, "PBE0-D3(BJ)": 0.02, "r²SCAN-D4": -0.04, "B2GP-PLYP-D3(BJ)": 0.13, "CCSD(T)": 0.05}, {"member": "e⁻ + InMe(NH3) → InMe⁻ + NH3 (X = Me)", "ωB97M-V": 0.22, "PBE0-D3(BJ)": 0.12, "r²SCAN-D4": 0.07, "B2GP-PLYP-D3(BJ)": 0.21, "CCSD(T)": 0.15}], "agreement": {"margin": 0.05, "all methods": {"on_each_member's_sign": {"agree": 1, "disagree": 0, "too_close_to_tell": 1}, "on_each_pair's_order": {"agree": 1, "disagree": 0}}, "PBE0-D3(BJ) against ωB97M-V": {"on_each_member's_sign": {"agree": 1, "disagree": 0, "too_close_to_tell": 1}, "on_each_pair's_order": {"agree": 1, "disagree": 0}, "mean_difference": -0.09, "mean_absolute_difference_as_percent_of_the_mean_size": 56.2, "mean_absolute_difference_in_changes_between_members_as_percent_of_their_mean_size": 16.7}, "r²SCAN-D4 against ωB97M-V": {"on_each_member's_sign": {"agree": 1, "disagree": 0, "too_close_to_tell": 1}, "on_each_pair's_order": {"agree": 1, "disagree": 0}, "mean_difference": -0.145, "mean_absolute_difference_as_percent_of_the_mean_size": 90.6, "mean_absolute_difference_in_changes_between_members_as_percent_of_their_mean_size": 8.3}, "B2GP-PLYP-D3(BJ) against ωB97M-V": {"on_each_member's_sign": {"agree": 2, "disagree": 0}, "on_each_pair's_order": {"agree": 1, "disagree": 0}, "mean_difference": 0.01, "mean_absolute_difference_as_percent_of_the_mean_size": 12.5, "mean_absolute_difference_in_changes_between_members_as_percent_of_their_mean_size": 33.3}, "CCSD(T) against ωB97M-V": {"on_each_member's_sign": {"agree": 1, "disagree": 0, "too_close_to_tell": 1}, "on_each_pair's_order": {"agree": 1, "disagree": 0}, "mean_difference": -0.06, "mean_absolute_difference_as_percent_of_the_mean_size": 37.5, "mean_absolute_difference_in_changes_between_members_as_percent_of_their_mean_size": 16.7}}}]}